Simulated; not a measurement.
{"formula": "MgCdSe2", "space_group": "I-42d", "property": "dielectric response", "method": {"name": "r²SCAN perturbation theory for the field, and r²SCAN+rVV10 finite displacements for the vibrations, at 0 K", "program": "dft", "known_error": "In our tests against measurements, in r²SCAN, electronic permittivities of main-group and closed-shell compounds were typically 4% too high (65 crystals), and static ones under 20 were 4% off (85, mostly measured at room temperature)."}, "notes": ["The indices and the reflectance, at normal incidence, hold well below the gap and above the vibrations, and the polarisability is by Clausius and Mossotti's relation.", "Tensors have x along a and y in the plane of a and b, and a Born tensor is that of the atom at its site's listed position, with a row for each direction of the field.", "The listed frequencies are harmonic, at Γ and transverse, with each degenerate set given once. Stability away from Γ wasn't calculated.", "The static permittivity is for a cell that keeps its shape, so it leaves out any part from a piezoelectric strain.", "The remaining notes are on the crystal's structure and ground state.", "The gap in r²SCAN+rVV10 is typically 20 to 30% too narrow, by our tests."], "values": {"static_permittivity": 7.99, "electronic_permittivity": 5.15, "ionic_permittivity": 2.84, "refractive_index": 2.27, "principal_refractive_indices": [2.269, 2.269, 2.269], "birefringence": 0.0, "reflectance_below_the_gap": 0.151, "electronic_polarisability_Å3_per_formula_unit": 15.0, "static_permittivity_tensor": [[7.95, 0, 0], [0, 7.95, 0], [0, 0, 8.06]], "electronic_permittivity_tensor": [[5.15, 0, 0], [0, 5.15, 0], [0, 0, 5.15]], "born_charges_e": [{"site": "Mg", "mean": 1.91, "tensor": [[1.94, 0.19, 0], [-0.19, 1.94, 0], [0, 0, 1.85]]}, {"site": "Cd", "mean": 2.15, "tensor": [[2.13, -0.17, 0], [0.17, 2.13, 0], [0, 0, 2.21]]}, {"site": "Se", "mean": -2.03, "tensor": [[-2.04, 0, 0], [0, -2.02, 0.04], [0, 0.03, -2.03]]}], "infrared_active_frequencies_cm-1": [51, 71, 89, 160, 178, 179, 276, 282, 285], "permittivity_that_each_adds": [0.02, 0.18, 0.14, 0.63, 0.44, 0.25, 0.06, 0.77, 0.35], "other_optical_frequencies_cm-1": [67, 165, 165, 175, 178, 297], "highest_polar_longitudinal_frequency_cm-1": 317}, "structure": {"cell": {"a": 6.006, "c": 12.043}, "sites": [["Mg", "4a", 0, 0, 0], ["Cd", "4b", 0, 0, 0.5], ["Se", "8d", 0.2376, 0.25, 0.125]], "relaxed_in": "r²SCAN+rVV10", "starting_structure": "a calculated one from the Alexandria database"}, "ground_state": {"method": "r²SCAN+rVV10", "program": "dft", "energy_above_hull_meV_per_atom": 13, "magnetic_order": "none"}, "notes_on_the_results": {"notes": ["Of the 2.84 that the ions add to the mean permittivity, 0.77 comes from the vibration at 282 cm⁻¹ (kinetic energy 81% Mg and 19% Se), 0.63 from that at 160 cm⁻¹ (51% Cd and 44% Se) and 0.44 from that at 178 cm⁻¹ (71% Se and 27% Cd). The lowest vibration that adds 0.1 or more is at 71 cm⁻¹ (49% Se, 34% Cd and 16% Mg), and adds 0.18. The polar vibrations' mean frequency, weighted by what each adds and taken over inverse squares, is 157 cm⁻¹. That leaves out those under 71 cm⁻¹, which together add only 0.02.", "The lowest optical vibration's kinetic energy is 63% Cd and 34% Se, and the highest one's 90% Mg."]}, "run_times": {"this_property": ["r²SCAN+rVV10 finite-difference Γ-point phonons with their ground state (8 atoms, 75 k-points): 34 s on 16 vCPUs (Intel Xeon).", "r²SCAN DFPT permittivity and Born charges with their ground state (8 atoms, 75 k-points, further k-points of its own for the field's response): 73 s on 4 vCPUs (Intel Xeon).", "Together these used 14 vCPU-minutes."]}}